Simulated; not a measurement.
{"formula": "MgPd6Cu5", "space_group": "Immm", "property": "electric field gradients and quadrupole couplings", "method": {"name": "r²SCAN", "program": "dft", "known_error": "In our tests on 74 crystals, 83 quadrupole couplings of various elements lay typically 10% from the measured ones, and within 25% four times in five, though small ones can be far off."}, "caution": "Some of these results are doubtful; see the notes after them.", "values": {"sites": null}, "structure": {"cell": {"a": 4.243, "b": 6.016, "c": 12.719}, "sites": [["Mg", "2a", 0, 0, 0], ["Pd", "4h", 0, 0.2421, 0.5], ["Pd", "8l", 0, 0.254, 0.1692], ["Cu", "2d", 0.5, 0, 0.5], ["Cu", "4i", 0, 0, 0.3327], ["Cu", "4j", 0.5, 0, 0.1645]], "relaxed_in": "r²SCAN", "starting_structure": "a calculated one from the Alexandria database"}, "ground_state": {"method": "r²SCAN", "program": "dft", "energy_above_hull_meV_per_atom": 0, "magnetic_order": "none"}, "notes_on_the_results": {"notes": ["The gradients are for atoms at rest. Vzz is the tensor's principal value of largest size, in 10²¹ V/m², and η its asymmetry. C_Q is the size of eQVzz/h, for ⁶³Cu, which has spin 3/2 and Q = −220 mb (Stone, IAEA, INDC(NDS)-0833, 2021). A site's number counts its element's sites in the structure's order. None is given as a value, since a gradient at Cu didn't settle.", "At Cu1, Vzz = ±0.52 and η = 0.98, so ⁶³Cu has C_Q = 2.75 MHz and its NQR line at 1.58 MHz. A coarser mesh of k-points changes it by 11%.", "The gradient at Cu2 didn't settle, since its Vzz of about −0.09 changes by 0.11 on a coarser mesh of k-points.", "At Cu3, Vzz = −0.31 along b and η = 0.48, so ⁶³Cu has C_Q = 1.67 MHz and its NQR line at 0.865 MHz. A coarser mesh of k-points changes it by 24%.", "By Löwdin's projections, Cu1's d orbitals hold 9.79 electrons, and dxy + dx²−y² − (dxz + dyz)/2 − dz² is +0.01, with z along the axis of Vzz; Cu3's d orbitals hold 9.78 electrons, and dxy + dx²−y² − (dxz + dyz)/2 − dz² is 0.00, with z along the axis of Vzz. These counts move charge from anions to cations, so they compare only between sites with like neighbours, and to about 0.03 electron. A positive imbalance makes Vzz more positive, but uneven p orbitals, which aren't counted, often outweigh it.", "Vzz at other sites: Mg +0.05, Pd1 −2.12, Pd2 +2.06.", "At another element's site that isn't called unsure, a coarser mesh of k-points may change the gradient by up to a quarter, or by 0.04 × 10²¹ V/m² where it is small."]}, "run_times": {"this_property": ["r²SCAN single point with electric field gradients (12 atoms, 1,125 k-points): 36 s on 16 vCPUs (Intel Xeon).", "r²SCAN single point with electric field gradients (12 atoms, 540 k-points): 76 s on 4 vCPUs (Intel Xeon).", "r²SCAN single point (12 atoms, 540 k-points): 1.8 min on 4 vCPUs (Intel Xeon).", "Together these used 22 vCPU-minutes."]}}